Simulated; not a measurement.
{"formula": "SrGa2SnO6", "space_group": "R-3", "property": "lattice thermal conductivity", "of": {"temperature_K": 300}, "method": {"name": "the phonons' Boltzmann equation with three-phonon, four-phonon and isotope scattering, and wave-like tunnelling between branches, on forces from r²SCAN", "program": "The DFT code, phono3py 4.13 and FourPhonon 1.3, with our own scripts for the force constants", "known_error": "In our test of r²SCAN near 300 K on 44 crystals that are bonded in three dimensions, it lay typically 13% above single crystals' measured values and 50% above polycrystals', and one in ten was off by a factor of 2."}, "notes": ["The crystal is taken as perfectly ordered, and any mixing of its elements on one kind of site, as in a solid solution, would usually lower the conductivity, and greatly if their masses differ widely.", "The conductivity is a mean over directions, for the perfect lattice as it is at 0 K, whether or not that survives to this temperature.", "The force constants were fitted to the forces in 142 randomly displaced supercells, with Born charges found by perturbation theory with r²SCAN.", "The strongest bonds set the cubic forces' share, which says little of a loosely held atom.", "The carriers' medians are weighted by the heat that each mode carries, and that of the free path needn't be the product of the other two. These medians follow whichever modes still carry the heat, so more scattering can raise them.", "The carriers' speed along a direction is only its part that way, and the figures that name no direction are of the mean.", "Branches are counted from the lowest at each wavevector.", "The phonons' mesh has 1,089 wavevectors, and a listed mode's share of the heat is that of all its equivalent wavevectors together. The modes nearest Γ also stand for the longer waves that the mesh misses, so their shares, and those of the lowest frequencies, depend on the mesh.", "Tunnelling between branches is in the conductivity, and is left out of the shares of the heat and of the medians.", "Wavevectors q are in the reciprocal axes of the conventional cell.", "The values leave out spin–orbit coupling.", "The remaining notes are on the crystal's structure and ground state.", "The gap in r²SCAN is typically 20 to 30% too narrow, by our tests."], "structure": {"cell": {"a": 5.214, "c": 17.738}, "sites": [["Sr", "3a", 0, 0, 0], ["Ga", "6c", 0, 0, 0.1785], ["Sn", "3b", 0, 0, 0.5], ["O", "18f", 0.0044, 0.3236, 0.8925]], "relaxed_in": "r²SCAN", "starting_structure": "a calculated one from the Open Quantum Materials Database"}, "values": {"conductivity_W_per_m_K": 6.2, "conductivity_by_axis_W_per_m_K": {"a": 7.5, "b": 7.5, "c": 3.7}, "isotopically_pure_conductivity_W_per_m_K": 6.3, "conductivity_in_100_nm_grains_W_per_m_K": 4.2, "conductivity_by_axis_within_one_100_nm_grain_W_per_m_K": {"a": 5.1, "b": 5.1, "c": 2.3}, "frequency_below_which_heat_is_carried_in_100_nm_grains_cm-1": {"50%": 77, "90%": 230}, "percent_of_heat_by_the_lowest_three_branches_in_100_nm_grains": 64, "lattice_thermal_diffusivity_mm2_per_s": 2.7, "isochoric_heat_capacity_MJ_per_m3_K": 2.3, "heat_carriers": {"median_free_path_nm": 42, "median_speed_km_per_s": 3.6, "median_lifetime_ps": 11, "percent_of_heat_capacity_that_carries_half_the_heat": 0.86}, "heat_carriers_along_the_best_direction": {"median_speed_km_per_s": 2.9, "median_lifetime_ps": 11, "percent_of_heat_capacity_that_carries_half_the_heat": 0.59}, "heat_carriers_along_the_worst_direction": {"median_speed_km_per_s": 2.4, "median_lifetime_ps": 15, "percent_of_heat_capacity_that_carries_half_the_heat": 0.27}, "frequency_below_which_heat_is_carried_cm-1": {"50%": 61, "90%": 175}, "percent_of_heat_by_frequency_cm-1": {"0 to 50": 32, "50 to 75": 29, "75 to 100": 14, "100 to 125": 6, "125 to 150": 6, "150 to 175": 4, "175 to 200": 1, "200 to 225": 2, "225 to 250": 2, "over 250": 5}, "percent_of_heat_by_branch": {"1": 21, "2": 28, "3": 27, "4": 4, "5": 3, "6": 4, "7 to 30": 13}, "modes_that_carry_the_most_heat": [{"branch": 3, "at": "q = (1/11, 0, 0)", "equivalent_wavevectors": 6, "frequency_cm-1": 47, "speed_km_per_s": 6.7, "lifetime_ps": 35, "percent_of_heat": 7.8}, {"branch": 2, "at": "q = (1/11, 0, 0)", "equivalent_wavevectors": 6, "frequency_cm-1": 28, "speed_km_per_s": 4.1, "lifetime_ps": 48, "percent_of_heat": 4.0}, {"branch": 3, "at": "q = (0, 1/11, 1/3)", "equivalent_wavevectors": 6, "frequency_cm-1": 52, "speed_km_per_s": 6.2, "lifetime_ps": 23, "percent_of_heat": 3.8}, {"branch": 3, "at": "q = (1/11, 0, 1/3)", "equivalent_wavevectors": 6, "frequency_cm-1": 52, "speed_km_per_s": 6.2, "lifetime_ps": 20, "percent_of_heat": 3.3}, {"branch": 3, "at": "q = (0, 0, 1/3)", "equivalent_wavevectors": 2, "frequency_cm-1": 33, "speed_km_per_s": 5.2, "lifetime_ps": 49, "percent_of_heat": 2.2}, {"branch": 2, "at": "q = (1/11, 0, 1/3)", "equivalent_wavevectors": 6, "frequency_cm-1": 33, "speed_km_per_s": 3.6, "lifetime_ps": 39, "percent_of_heat": 2.2}, {"branch": 2, "at": "q = (0, 1/11, 1/3)", "equivalent_wavevectors": 6, "frequency_cm-1": 33, "speed_km_per_s": 3.6, "lifetime_ps": 37, "percent_of_heat": 2.1}, {"branch": 1, "at": "q = (1/11, 0, 1/3)", "equivalent_wavevectors": 6, "frequency_cm-1": 31, "speed_km_per_s": 3.7, "lifetime_ps": 31, "percent_of_heat": 1.8}], "heat_capacity_weighted_anharmonic_linewidth_percent_of_frequency": 2.5, "cubic_forces_at_classical_thermal_displacements_percent_of_harmonic": 14, "four_phonon_percent_of_heat_carrying_phonons_scattering": 4, "tunnelling_percent_of_conductivity": 5}, "ground_state": {"method": "r²SCAN", "program": "dft", "energy_above_hull_meV_per_atom": 40, "magnetic_order": "none"}, "notes_on_the_results": {"notes": ["The conductivity would be 5% higher without four-phonon scattering, and 1% lower in the relaxation-time approximation.", "Our own correction for the longest sound waves, which phono3py's mesh samples poorly, gives 12% of the conductivity.", "The grains' walls are taken to scatter every phonon. The conductivity in grains includes 0.30 W/(m K) of tunnelling, which was calculated again with the walls' scattering added to the modes' widths. The values by axis within one grain include tunnelling.", "Tunnelling isn't calculated again for the mean values without four-phonon scattering and with one isotope of each element, but is held at 0.30 W/(m K).", "By the fitted force constants, the lowest optical mode at Γ is 103 cm⁻¹, moving the atoms mostly perpendicular to c, with 79% of its kinetic energy on Sr and 11% on Ga; and the lowest mode of the waves that double the cell, at q = (0, 0, 3/2), is 50 cm⁻¹, moving the atoms mostly perpendicular to c, with 42% of its kinetic energy on Ga, 33% on Sn and 25% on O. A mode can be low because its atoms are heavy, so these shares needn't show which atom is held most loosely.", "A separate calculation of its harmonic spectrum, by frozen waves, found no imaginary mode at its own wavevectors."]}, "run_times": {"this_property": ["Drawing of randomly displaced supercells: 2 s on 4 vCPUs (AMD EPYC).", "r²SCAN single point, 132 runs: from 8 s (30 atoms, 6 k-points) to 21 s (40 atoms, 2×2×2 k-mesh) on 4 vCPUs (AMD EPYC), summing to 33 min.", "r²SCAN single point, 14 runs (50 atoms): from 7 s to 15 s (both of those: 2×2×2 k-mesh) on 16 vCPUs (AMD EPYC), summing to 2.1 min.", "r²SCAN DFPT permittivity and Born charges with their ground state (10 atoms, 81 k-points, further k-points of its own for the field's response): 10 s on 16 vCPUs (AMD EPYC).", "phono3py and FourPhonon, phonon Boltzmann transport with three-phonon scattering and randomly sampled four-phonon processes, after a fit of force constants to given forces (10 atoms, 1,089 three-phonon q-points): 5.1 min on 16 vCPUs (AMD EPYC).", "Together these used 4.1 vCPU-hours."]}}